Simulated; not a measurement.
{"formula": "GaVO4", "space_group": "I-4", "property": "surface energy and band edges", "of": {"face": "(1 0 0)", "termination": "O, with O at 0.77 Å and GaV at 1.30 Å beneath it as cut"}, "method": {"name": "r²SCAN on a slab, with HSE06 for the band edges that are marked so", "program": "dft", "known_error": "In our tests on ten faces, ionisation energies were on average 0.4 eV off in HSE06 and 0.8 in r²SCAN, and up to 1.1 and 1.7 too low (MgO), and seven faces' affinities 0.3 and 0.4 eV off on average, and up to 0.9 and 1.2; the surface energy is untested."}, "notes": ["The band edges are the crystal's own, and leave out the face's states in the gap.", "The cut parts a slightly buckled plane of atoms, and a face that ends in the whole plane can have very different values.", "The cut breaks 4.6 Ga–O (1.82 Å) bonds per nm², for the two new faces together.", "The slab is bare and stoichiometric. A learned potential (PET-OMat) chose its cut and starting positions, from which r²SCAN relaxed it, with its middle held. A reconstruction may have been missed.", "The remaining notes are on the crystal's structure and ground state.", "In our tests on thirteen oxides of pentavalent V, the gap in r²SCAN was from 13% narrower than the measured one to 30% wider, and more often wider."], "values": {"surface_energy_J_per_m2": 0.66, "ionisation_energy_eV": 9.01, "electron_affinity_eV": 5.23, "ionisation_energy_hse06_eV": 9.81, "electron_affinity_hse06_eV": 4.79, "gap_at_face_eV": 3.36, "filled_surface_states_above_valence_top_eV": 0.42, "tensile_surface_stress_averaged_over_directions_N_per_m": -0.1, "outer_atoms_move_out_from_slab_middle_A": {"O": -0.2}}, "structure": {"cell": {"a": 5.391, "c": 8.034}, "sites": [["Ga", "2a", 0, 0, 0], ["V", "2c", 0, 0.5, 0.25], ["O", "8g", 0.0981, 0.2597, 0.1292]], "relaxed_in": "r²SCAN", "starting_structure": "a calculated one, made by putting other elements into a structure from the Materials Project or the Crystallography Open Database and relaxing it with the learned potential PET-OMat", "slab": {"atoms": 42, "thickness_A": 18.9, "surface_cell": {"a": 5.39, "b": 8.03, "gamma": 90.0}}}, "ground_state": {"method": "r²SCAN", "program": "dft", "energy_above_hull_meV_per_atom": 37, "magnetic_order": "none"}, "notes_on_the_results": {"notes": ["The remaining notes are on the crystal's structure and ground state.", "The crystal lies 37 meV per atom above another structure of this formula, one built by analogy with a form of InVO₄, in space group Cmcm."]}, "run_times": {"this_property": ["The learned potential PET-OMat, first guess at the structure, which DFT may not use (6 atoms): 8 s on 4 vCPUs (AMD EPYC).", "The learned potential PET-OMat, screening and relaxations of candidate slabs, 3 runs (at most 128 atoms): from 97 s (1 face) to 6.8 min (13 faces) on 16 vCPUs, summing to 10 min.", "r²SCAN relaxation in a fixed cell, 5 runs (cell with vacuum): from 25 s (42 atoms, 6 k-points, 5 steps) to 1.7 min (48 atoms, 6 k-points, 8 steps) on 16 vCPUs (Intel Xeon), summing to 4.8 min.", "r²SCAN single point, 6 runs: from 9 s (6 atoms, 108 k-points) to 53 s (30 atoms, 12 k-points, cell with vacuum) on 4 vCPUs (Intel Xeon), summing to 2.4 min.", "r²SCAN single point, 8 runs: from 14 s (30 atoms, 12 k-points, cell with vacuum) to 9.3 min (72 atoms, 56 k-points, cell with vacuum) on 16 vCPUs, summing to 13 min.", "r²SCAN single point with band energies, 2 runs (42 atoms, 12 k-points, cell with vacuum): 60 s (bands at 22 k-points) and 80 s (bands at 29 k-points) on 16 vCPUs (Intel Xeon).", "r²SCAN single point with band energies (6 atoms, 4×4×4 k-mesh, bands at 1 k-point): 4 s on 4 vCPUs (Intel Xeon).", "HSE06 single point with band energies (6 atoms, 4×4×4 k-mesh, bands at 1 k-point): 12 s on 16 vCPUs (AMD EPYC).", "HSE06 single point, 2 runs (30 atoms, 6 k-points, cell with vacuum): 35 to 40 s each on 16 vCPUs (Intel Xeon).", "Together these used 8.6 vCPU-hours.", "These runs were for 4 cuts of its faces together."]}}